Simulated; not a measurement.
{"formula": "Ag3Co(CN)6", "space_group": "P-31m", "property": "dielectric response", "method": {"name": "r²SCAN perturbation theory, at 0 K", "program": "dft", "known_error": "In our tests against measurements, in r²SCAN, electronic permittivities under 5, in transition metals' compounds, were typically 10% off (4 crystals), and static ones under 20 were 4% off (85, mostly measured at room temperature)."}, "notes": ["The indices and the reflectance, at normal incidence, hold well below the gap and above the vibrations, and the polarisability is by Clausius and Mossotti's relation. A single permittivity is a mean over directions, and the single index and the reflectance follow from the mean electronic permittivity. The principal indices are listed lowest first, and the birefringence is their spread.", "Tensors have x along a and y in the plane of a and b, and a Born tensor is that of the atom at its site's listed position, with a row for each direction of the field.", "The listed frequencies are harmonic, at Γ and transverse, with each degenerate set given once. Stability away from Γ wasn't calculated.", "The remaining notes are on the crystal's structure and ground state.", "The gap in r²SCAN is typically 20 to 30% too narrow, by our tests."], "caution": "The crystal's structure or ground state is in some doubt; see the notes after the results.", "values": {"static_permittivity": 4.17, "electronic_permittivity": 3.25, "ionic_permittivity": 0.92, "refractive_index": 1.8, "principal_refractive_indices": [1.756, 1.756, 1.894], "birefringence": 0.138, "reflectance_below_the_gap": 0.082, "electronic_polarisability_Å3_per_formula_unit": 29.1, "static_permittivity_tensor": [[4.25, 0, 0], [0, 4.25, 0], [0, 0, 4.01]], "electronic_permittivity_tensor": [[3.08, 0, 0], [0, 3.08, 0], [0, 0, 3.59]], "born_charges_e": [{"site": "Ag", "mean": 0.92, "tensor": [[0.98, 0, 0], [0, 0.83, 0], [-0.04, 0, 0.96]]}, {"site": "Co", "mean": -1.14, "tensor": [[-1.09, 0, 0], [0, -1.09, 0], [0, 0, -1.26]]}, {"site": "C", "mean": 0.61, "tensor": [[0.81, 0, -0.38], [0, 0.3, 0], [-0.45, 0, 0.73]]}, {"site": "N", "mean": -0.89, "tensor": [[-1.05, 0, 0.54], [0, -0.61, 0], [0.56, 0, -1.0]]}], "infrared_active_frequencies_cm-1": [42, 49, 51, 136, 186, 193, 282, 291, 452, 508, 520, 601, 604, 2227, 2228], "permittivity_that_each_adds": [0.03, 0.08, 0.32, 0.29, 0.06, 0.01, 0.02, 0.02, 0.0, 0.04, 0.02, 0.01, 0.0, 0.01, 0.01], "other_optical_frequencies_cm-1": [41, 89, 97, 147, 172, 184, 341, 343, 453, 492, 492, 536, 545, 2233, 2266], "highest_polar_longitudinal_frequency_cm-1": 2237}, "measured": ["Measured: highest zone-centre phonon 2205 cm⁻¹ (80 K, Raman spectroscopy)."], "structure": {"cell": {"a": 6.658, "c": 7.411}, "sites": [["Ag", "3f", 0.5, 0, 0], ["Co", "1b", 0, 0, 0.5], ["C", "6k", 0.2218, 0, 0.3462], ["N", "6k", 0.3455, 0, 0.2366]], "relaxed_in": "r²SCAN", "starting_structure": "a calculated one from the Materials Project"}, "ground_state": {"method": "r²SCAN", "program": "dft", "energy_above_hull_meV_per_atom": 370, "magnetic_order": "none"}, "notes_on_the_results": {"notes": ["Of the 0.92 that the ions add to the mean permittivity, 0.32 comes from the vibration at 51 cm⁻¹ (kinetic energy 68% Ag, 14% Co and 11% C), 0.29 from that at 136 cm⁻¹ (47% N, 37% Ag and 13% C) and 0.08 from that at 49 cm⁻¹ (88% Ag). The polar vibrations' mean frequency, weighted by what each adds and taken over inverse squares, is 71 cm⁻¹. That leaves out those under 49 cm⁻¹, which together add only 0.03.", "The lowest optical vibration's kinetic energy is 96% Ag, and the highest one's 56% C and 44% N.", "The structure's symmetry forbids piezoelectricity.", "The remaining notes are on the crystal's structure and ground state.", "The crystal's relaxation moved far from the starting structure."]}, "run_times": {"this_property": ["r²SCAN DFPT Γ-point phonons, permittivity and Born charges with their ground state (16 atoms, 48 k-points, further k-points of its own for the field's response): 17 s on 16 vCPUs (AMD EPYC)."]}}